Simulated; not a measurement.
{"material": "amorphous SiO₂/largely crystalline HfO₂ with an oxide layer of 75% Ti and 25% Te", "family": "dipole layers between amorphous silica and largely crystalline hafnia", "design": {"dopant": "Ti", "codopant": "Te", "share": 25}, "added_cations_1e14_per_cm2": {"Te": 1.81, "Ti": 5.44}, "method": "Learned potentials made this structure. NEP89 quenched the two films, and PET-MAD relaxed them, and then, with every mass set to 25 u, melted the middle of the stack at 5000 K, held it at 3200 K for 4.5 ps, cooled it to 1400 K in 9 ps and then to 100 K, and relaxed it. r²SCAN at 500 eV (PAW, Γ point, dipole correction) then relaxed it for up to 12 steps, towards 0.12 eV/Å. Atoms tagged 0 stayed where the potentials put them, and those tagged 2 moved as one body. The undoped stacks' and crystalline oxides' values were calculated beforehand in the DFT code, with the same PAW files. A threshold shift is the vacuum step of a blank, which is the same stack with a layer of HfO₂, less this stack's.", "check_against_measurements": "This method missed its check: for six elements, differences between mean shifts were 0.32 V off, where 0.25 was allowed and predicting no change gives 0.44. That supports a large change's direction, and not its size. The other quantities are unchecked. No measured shift was compared for Te. Measured with Ti alone, in other stacks: about +0.25 V for 1 nm of its oxide (Maeng et al., Applied Physics Letters 96, 082905, 2010).", "limits": "There is no silicon channel, gate metal or fixed charge, and the layer was put at the interface by hand. The potentials have no explicit long-range electrostatics. PET-MAD's energies favour large dipoles more than r²SCAN's do, so it probably exaggerates differences between layers. The slab's free faces can set its gap. The melt's height is fixed by an assumed volume for each oxide, which the added thickness mostly repeats.", "note": "This is one small glass. Its step scatters from glass to glass by 0.6 to 1.2 V, depending on the layer, so only the mean of many is a prediction. A state's shares are as the DFT code divides it among the atoms, and another division would give other shares.", "zero_of_the_shifts": "The blank only adds HfO₂ to HfO₂, which should shift nothing, yet its vacuum step lies 0.26 ± 0.05 V from that of the stack with no layer, for an unknown cause. So the zero of these shifts is unsure by about that much, and those from the blank were mostly more negative than the measured ones.", "threshold_shift_of_all_cells_V": {"mean": -0.373, "standard_error": 0.063, "cells": 126, "mean_from_the_stack_with_no_layer": -0.104}, "r2SCAN": {"vacuum_step_hafnia_less_silica_eV": -1.526, "slab_gap_eV": 3.001, "highest_filled_state_shares": {"Si": 0.01, "O": 0.75, "Hf": 0.02, "Te": 0.18, "Ti": 0.04}, "lowest_empty_state_shares": {"Si": 0.0, "O": 0.21, "Hf": 0.03, "Te": 0.06, "Ti": 0.7}, "threshold_shift_V": 0.107, "largest_force_left_eV_per_angstrom": 0.071, "dopants": {"Te": {"effective_coordination_number": 3.51, "oxygen_bond_angstrom": 1.918, "share_of_its_oxygens_on_Si": 0.29, "share_of_its_oxygens_on_Hf": 0.43}, "Ti": {"effective_coordination_number": 4.53, "oxygen_bond_angstrom": 1.88, "share_of_its_oxygens_on_Si": 0.25, "share_of_its_oxygens_on_Hf": 0.68}}, "Si_O_Si_bridges": 42, "oxygens_on_one_Si": 12, "O_O_bonds": 0}, "structure_from_the_learned_potentials": {"cell_angstrom": [10.5, 10.5, 29.0], "elements": "Si O O Si Si Si Si O O Si Si O Si O O O O O O Si O O Si O O O O Si O Si O Si O O O O O O Si O O O Si O Si O Si Si O Si O Si Si O O Si O O O O O O O Si O Si O O O O O O O O O Hf Hf Hf O O O Hf O Hf O Hf O Hf Hf Hf O O O Hf O O Hf Hf O O Hf Hf O O O Hf O O Hf O O Hf O O O O O Hf Hf O O Hf O O Hf O O Hf Hf O O O O O O O O O O O Hf O O O O O Te O O Ti Te O O O O Ti O O O Ti O O Ti O Ti Ti O O", "tags": "000110000011010101110110011001011111011101001111100011011110010010101010121212222212222122112112112121211122111211212122112212222111211211211122111111111111111111111111", "positions_angstrom": [[0.76, 0.581, 5.793], [4.452, 4.374, 7.959], [8.65, 3.185, 6.682], [1.489, 2.651, 13.168], [8.381, 5.095, 9.892], [4.683, 7.5, 6.493], [5.706, 1.906, 5.886], [0.191, 9.733, 6.5], [2.17, 0.05, 5.141], [8.631, 1.666, 6.093], [7.122, 8.178, 12.449], [3.589, 7.88, 10.422], [9.533, 9.768, 7.643], [8.58, 7.589, 12.738], [4.379, 6.017, 5.88], [7.484, 4.021, 10.766], [1.183, 1.844, 6.719], [1.967, 9.901, 10.779], [3.048, 8.56, 12.831], [6.088, 10.279, 10.747], [5.341, 3.475, 5.621], [5.738, 10.148, 9.161], [2.429, 8.412, 14.314], [3.704, 10.429, 7.396], [3.813, 7.754, 7.849], [4.884, 2.526, 12.033], [9.35, 5.864, 10.924], [9.352, 4.511, 7.286], [2.787, 3.875, 5.982], [1.074, 5.777, 14.014], [4.206, 8.718, 5.502], [9.876, 6.79, 16.355], [10.237, 10.065, 9.085], [10.184, 3.181, 18.317], [6.089, 4.461, 13.572], [6.854, 1.145, 11.139], [7.197, 1.58, 5.343], [4.631, 10.091, 11.498], [3.188, 4.413, 8.986], [1.17, 9.431, 14.456], [8.646, 0.603, 7.336], [3.668, 4.012, 10.452], [1.56, 3.396, 6.93], [2.054, 3.38, 8.475], [2.85, 7.413, 9.058], [2.272, 2.279, 11.78], [9.814, 7.084, 11.825], [3.677, 2.468, 10.967], [1.444, 8.173, 8.899], [7.62, 7.162, 7.641], [9.89, 1.242, 5.1], [4.726, 0.668, 8.426], [3.308, 9.163, 11.38], [2.207, 1.973, 14.456], [8.622, 8.436, 7.638], [0.74, 9.169, 9.966], [7.486, 6.365, 9.15], [3.957, 1.51, 9.648], [6.055, 6.956, 12.176], [9.582, 4.357, 8.882], [0.354, 4.46, 6.651], [10.337, 8.357, 11.006], [4.675, 0.869, 5.166], [4.265, 4.461, 6.335], [7.052, 2.249, 13.786], [3.661, 10.243, 5.771], [2.51, 5.857, 9.077], [8.454, 5.859, 7.057], [10.488, 5.841, 15.196], [5.608, 1.663, 7.503], [7.068, 9.041, 11.094], [6.298, 7.531, 6.754], [2.415, 4.814, 19.786], [6.556, 1.499, 23.898], [6.46, 4.887, 16.494], [5.118, 1.498, 22.372], [0.14, 0.599, 14.834], [10.373, 4.994, 22.368], [6.23, 10.247, 22.085], [9.0, 4.992, 23.836], [3.704, 6.754, 21.892], [10.368, 1.498, 22.369], [9.877, 10.263, 18.466], [5.115, 8.5, 22.378], [3.702, 10.251, 21.889], [7.703, 10.247, 23.47], [8.962, 3.238, 21.884], [3.323, 6.722, 19.776], [7.706, 6.746, 23.47], [7.706, 3.243, 23.468], [1.744, 6.782, 18.38], [2.25, 2.9, 18.103], [3.744, 8.503, 23.85], [1.037, 4.796, 18.285], [1.735, 4.518, 16.354], [8.956, 6.748, 21.885], [3.5, 10.239, 19.693], [8.451, 10.424, 19.785], [1.304, 8.498, 23.897], [10.164, 5.066, 20.206], [2.453, 6.748, 23.474], [8.931, 3.32, 19.843], [6.239, 3.246, 22.076], [10.015, 1.514, 20.286], [1.914, 10.126, 18.172], [3.536, 3.02, 19.775], [0.989, 3.246, 22.077], [6.561, 4.994, 23.898], [6.101, 3.131, 15.384], [6.76, 10.359, 18.538], [0.516, 6.568, 12.73], [2.455, 3.246, 23.471], [7.538, 1.862, 19.695], [2.354, 8.538, 19.992], [0.982, 6.748, 22.084], [4.894, 8.566, 20.242], [0.98, 10.249, 22.083], [8.817, 6.682, 19.656], [2.451, 10.249, 23.474], [8.996, 8.498, 23.84], [4.844, 5.095, 20.312], [6.078, 8.447, 18.579], [3.746, 1.498, 23.846], [3.711, 3.244, 21.888], [5.971, 5.115, 18.618], [6.231, 6.749, 22.086], [1.309, 4.995, 23.897], [10.367, 8.499, 22.37], [5.122, 4.995, 22.373], [9.75, 5.951, 17.783], [4.279, 9.222, 17.831], [10.267, 8.13, 20.004], [8.952, 10.249, 21.883], [7.621, 4.891, 19.751], [2.256, 1.375, 20.051], [6.556, 8.497, 23.9], [0.804, 1.512, 16.469], [4.895, 1.436, 20.305], [1.304, 1.501, 23.898], [7.258, 6.786, 18.096], [0.757, 1.332, 18.569], [2.277, 6.779, 14.492], [3.75, 4.997, 23.842], [8.996, 1.493, 23.843], [5.478, 0.452, 15.591], [6.919, 2.224, 16.97], [4.926, 5.895, 13.267], [8.748, 0.045, 15.213], [5.441, 6.766, 14.833], [2.408, 2.916, 16.152], [3.775, 10.42, 16.415], [6.567, 8.631, 16.473], [6.712, 9.115, 13.701], [0.094, 8.145, 16.847], [4.743, 6.692, 18.296], [0.921, 8.53, 18.569], [7.719, 8.46, 19.909], [4.186, 3.138, 15.73], [1.462, 4.282, 13.478], [7.028, 9.956, 15.251], [4.267, 1.072, 18.051], [8.427, 6.991, 15.606], [6.067, 1.645, 18.45], [5.104, 3.351, 18.489], [6.782, 6.73, 16.127], [6.693, 2.738, 12.059], [3.599, 8.779, 15.367], [0.051, 1.885, 13.281]]}, "structure_after_r2SCAN": {"cell_angstrom": [10.5, 10.5, 29.0], "elements": "Si O O Si Si Si Si O O Si Si O Si O O O O O O Si O O Si O O O O Si O Si O Si O O O O O O Si O O O Si O Si O Si Si O Si O Si Si O O Si O O O O O O O Si O Si O O O O O O O O O Hf Hf Hf O O O Hf O Hf O Hf O Hf Hf Hf O O O Hf O O Hf Hf O O Hf Hf O O O Hf O O Hf O O Hf O O O O O Hf Hf O O Hf O O Hf O O Hf Hf O O O O O O O O O O O Hf O O O O O Te O O Ti Te O O O O Ti O O O Ti O O Ti O Ti Ti O O", "tags": "000110000011010101110110011001011111011101001111100011011110010010101010121212222212222122112112112121211122111211212122112212222111211211211122111111111111111111111111", "positions_angstrom": [[0.76, 0.581, 5.793], [4.452, 4.374, 7.959], [8.65, 3.185, 6.682], [1.746, 2.567, 13.194], [8.441, 5.139, 9.882], [4.683, 7.5, 6.493], [5.706, 1.906, 5.886], [0.191, 9.733, 6.5], [2.17, 0.05, 5.141], [8.631, 1.666, 6.093], [7.21, 8.122, 12.416], [3.662, 7.914, 10.402], [9.533, 9.768, 7.643], [8.667, 7.532, 12.724], [4.379, 6.017, 5.88], [7.608, 4.057, 10.797], [1.183, 1.844, 6.719], [2.064, 9.947, 10.724], [3.191, 8.636, 12.805], [6.173, 10.254, 10.686], [5.341, 3.475, 5.621], [5.757, 10.121, 9.114], [2.684, 8.344, 14.292], [3.704, 10.429, 7.396], [3.813, 7.754, 7.849], [5.076, 2.581, 11.987], [9.473, 5.972, 10.8], [9.352, 4.511, 7.286], [2.787, 3.875, 5.982], [1.338, 5.667, 13.938], [4.206, 8.718, 5.502], [10.385, 6.539, 16.417], [10.239, 10.018, 9.101], [10.702, 2.923, 18.355], [6.474, 4.344, 13.583], [6.973, 1.115, 11.019], [7.197, 1.58, 5.343], [4.73, 10.135, 11.465], [3.198, 4.398, 9.002], [1.418, 9.322, 14.533], [8.646, 0.603, 7.336], [3.704, 3.991, 10.456], [1.56, 3.396, 6.93], [2.054, 3.38, 8.475], [2.882, 7.405, 9.079], [2.476, 2.147, 11.807], [9.933, 7.077, 11.835], [3.828, 2.459, 10.97], [1.46, 8.144, 8.94], [7.62, 7.162, 7.641], [9.89, 1.242, 5.1], [4.726, 0.668, 8.426], [3.4, 9.212, 11.341], [2.529, 1.898, 14.451], [8.622, 8.436, 7.638], [0.802, 9.186, 9.987], [7.492, 6.371, 9.149], [4.022, 1.515, 9.641], [6.162, 6.869, 12.196], [9.582, 4.357, 8.882], [0.354, 4.46, 6.651], [10.518, 8.413, 11.159], [4.675, 0.869, 5.166], [4.265, 4.461, 6.335], [7.327, 2.067, 13.679], [3.661, 10.243, 5.771], [2.546, 5.85, 9.13], [8.454, 5.859, 7.057], [10.956, 5.553, 15.273], [5.608, 1.663, 7.503], [7.116, 8.991, 11.066], [6.298, 7.531, 6.754], [2.976, 4.523, 19.819], [7.097, 1.214, 23.917], [6.962, 4.646, 16.484], [5.659, 1.212, 22.391], [0.442, 0.498, 14.887], [10.914, 4.708, 22.387], [6.771, 9.961, 22.104], [9.542, 4.706, 23.855], [4.245, 6.468, 21.912], [10.909, 1.212, 22.388], [10.38, 9.992, 18.493], [5.656, 8.214, 22.397], [4.243, 9.966, 21.909], [8.244, 9.961, 23.489], [9.503, 2.952, 21.904], [3.871, 6.44, 19.805], [8.247, 6.46, 23.49], [8.247, 2.957, 23.487], [2.287, 6.497, 18.434], [2.754, 2.628, 18.131], [4.285, 8.218, 23.869], [1.562, 4.521, 18.358], [2.242, 4.299, 16.412], [9.497, 6.462, 21.905], [4.035, 9.97, 19.728], [8.961, 10.163, 19.797], [1.845, 8.213, 23.916], [10.704, 4.789, 20.229], [2.994, 6.462, 23.494], [9.448, 3.053, 19.874], [6.78, 2.96, 22.096], [10.526, 1.24, 20.307], [2.43, 9.864, 18.196], [4.074, 2.712, 19.784], [1.53, 2.96, 22.096], [7.102, 4.708, 23.917], [6.544, 2.914, 15.35], [7.286, 10.09, 18.527], [0.545, 6.428, 12.774], [2.996, 2.96, 23.49], [8.062, 1.612, 19.639], [2.89, 8.265, 20.02], [1.523, 6.462, 22.103], [5.428, 8.293, 20.249], [1.521, 9.963, 22.103], [9.335, 6.418, 19.683], [2.992, 9.963, 23.493], [9.537, 8.212, 23.86], [5.408, 4.84, 20.324], [6.589, 8.189, 18.573], [4.287, 1.213, 23.866], [4.252, 2.959, 21.908], [6.496, 4.852, 18.616], [6.772, 6.463, 22.106], [1.85, 4.71, 23.916], [10.908, 8.213, 22.389], [5.663, 4.71, 22.392], [10.258, 5.697, 17.836], [4.763, 8.952, 17.816], [10.803, 7.842, 20.024], [9.493, 9.963, 21.902], [8.16, 4.63, 19.733], [2.778, 1.098, 20.088], [7.097, 8.211, 23.919], [1.238, 1.28, 16.517], [5.437, 1.151, 20.33], [1.844, 1.216, 23.918], [7.764, 6.532, 18.086], [1.265, 1.063, 18.601], [2.54, 6.703, 14.325], [4.291, 4.711, 23.861], [9.537, 1.207, 23.862], [5.862, 0.219, 15.667], [7.401, 1.964, 16.899], [5.245, 5.727, 13.388], [9.072, -0.114, 15.224], [5.868, 6.592, 14.901], [2.863, 2.692, 16.167], [4.172, 10.185, 16.474], [7.029, 8.372, 16.468], [6.86, 9.038, 13.695], [0.661, 7.864, 16.888], [5.259, 6.42, 18.307], [1.469, 8.241, 18.613], [8.243, 8.191, 19.906], [4.646, 2.899, 15.736], [1.78, 4.205, 13.39], [7.378, 9.736, 15.264], [4.761, 0.804, 18.114], [8.951, 6.806, 15.659], [6.592, 1.371, 18.398], [5.647, 3.079, 18.506], [7.295, 6.482, 16.128], [6.899, 2.678, 12.003], [3.888, 8.613, 15.342], [0.305, 1.832, 13.382]]}, "run_times": ["melt and quench of 2 cells with the learned potential PET-MAD, 64 runs (168 atoms): 2,744 to 5,994 s each on 4 vCPUs (AMD EPYC, Intel Xeon).", "r²SCAN relaxation, 128 runs (168 atoms): 97 to 1,153 s each on 16 vCPUs (AMD EPYC, Intel Xeon).", "HSE06 single point, 4 runs (168 atoms): 422 to 689 s each on 16 vCPUs (AMD EPYC, Intel Xeon)."]}